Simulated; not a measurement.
{"formula": "Ca2V2O7", "space_group": "C2/m", "property": "point defect", "of": {"defect": "Ni on V's site"}, "method": {"name": "HSE06 supercell at one k-point, with the atoms held where r²SCAN left them after a search in PBEsol, and corrected for its size, with a higher spin's energy counted from its closed shell's by a second code", "program": "VASP 6.6.1, with our DFT code for the band gap and the permittivities, our DFT code for the energy of a higher spin against its closed shell, and pydefect 0.10.1 for the correction", "known_error": "Twelve levels of V to Ni in five semiconductors, none an oxide or halide, lay 0.2 eV too near the valence band on average and up to 0.75. None of those checks against measurement had a state whose energy was counted from its closed shell's by a second code, as one is here."}, "notes": ["Charges from +3 to −3 were calculated, in a supercell of 66 atoms whose images lie 9.9 Å apart. There, at one mean-value k-point, away from Γ, VASP relaxed 39 defect structures with PBEsol, and then, with r²SCAN, the best at each charge that the defect held. A relaxation stops, often at its first step in the second functional, once it is predicted to gain under 4 meV more in the first or 8 meV in the second, and that gain is counted. One that runs out of steps may have up to 50 meV left. The size correction (after Kumagai and Oba) uses a static permittivity of 8.1 to 10.2 by axis.", "Only the nearest neighbours are listed, so longer bonds may be left out.", "The remaining notes are on the crystal's structure and ground state.", "In our tests on thirteen oxides of pentavalent V, the gap in r²SCAN was from 13% narrower than the measured one to 30% wider, and more often wider."], "caution": "Some of these results are doubtful; see the notes after them.", "values": {"host_band_gap_eV": 4.78, "stable_charges": [3, 2, 1, 0, -1, -2, -3], "transition_levels": [{"charges": "+3/+2", "above_valence_band_eV": 0.19, "below_conduction_band_eV": 4.59}, {"charges": "+2/+1", "above_valence_band_eV": 0.92, "below_conduction_band_eV": 3.86}, {"charges": "+1/0", "above_valence_band_eV": 1.63, "below_conduction_band_eV": 3.15}, {"charges": "0/-1", "above_valence_band_eV": 1.88, "below_conduction_band_eV": 2.9}, {"charges": "-1/-2", "above_valence_band_eV": null, "below_conduction_band_eV": null}, {"charges": "-2/-3", "above_valence_band_eV": null, "below_conduction_band_eV": null}]}, "structure": {"cell": {"a": 7.221, "b": 9.262, "c": 4.951, "beta": 102.31}, "sites": [["Ca", "4g", 0, 0.3054, 0], ["V", "4i", 0.225, 0, 0.4105], ["O", "2c", 0, 0, 0.5], ["O", "4i", 0.3864, 0, 0.7123], ["O", "8j", 0.2408, 0.1503, 0.2227]], "relaxed_in": "r²SCAN", "starting_structure": "a calculated one from the Alexandria database"}, "ground_state": {"method": "r²SCAN", "program": "our DFT code", "energy_above_hull_meV_per_atom": 0, "magnetic_order": "none"}, "notes_on_the_results": {"notes": ["VASP then ran HSE06 on seven of the defect's structures and on the perfect cell, with the atoms held. Those are the states that were stable in r²SCAN or might become so, with any other spin that lay lowest in PBEsol but that neither of the two could hold, and the hybrid hasn't tested any other charge. The valence-band top is the perfect cell's highest level, moved by r²SCAN's step from its k-point to the true top, and the gap of 4.8 eV is HSE06's by our DFT code.", "As the Fermi level rises through the gap, the defect's charge goes from +3 to +2, then +1, then 0, then −1, then −2, then −3. (+3/+2) lies 0.19 eV above the valence-band top and 4.59 eV below the conduction-band bottom. (+2/+1) lies 0.92 eV above the valence-band top and 3.86 eV below the conduction-band bottom. (+1/0) lies 1.63 eV above the valence-band top and 3.15 eV below the conduction-band bottom. (0/−1) lies 1.88 eV above the valence-band top and 2.90 eV below the conduction-band bottom.", "At a charge of −3, with two unpaired electrons and 86% of the atoms' spin on one Ni, it has 3 O at 1.81 to 1.89 Å, where V had 4 O at 1.69 to 1.77 Å (of which 1 O is now 2.24 Å away). At a charge of −2, with three unpaired electrons and 70% of the atoms' spin on one Ni, it has 4 O at 1.78 to 1.92 Å, where V had 4 O at 1.69 to 1.77 Å. At a charge of −1, with four unpaired electrons and 56% of the atoms' spin on one Ni, it has 4 O at 1.74 to 1.86 Å, where V had 4 O at 1.69 to 1.77 Å. At a charge of 0, with five unpaired electrons and 45% of the atoms' spin on one Ni, it has 4 O at 1.73 to 1.81 Å, where V had 4 O at 1.69 to 1.77 Å. At a charge of +1, it has 5 O at 1.68 to 1.99 Å, where V had 4 O at 1.69 to 1.77 Å, and lies 0.5 Å off the site, and one O atom has moved 1.5 Å off its site, and two O have formed a bond of 1.40 Å.", "Where a closed shell's last filled and first empty orbitals lay close in energy and were at least partly localised, our DFT code relaxed it in r²SCAN both without spin and as a triplet. For the charge of +3, where they lay 0.32 eV apart, the triplet was then relaxed in VASP too, and there it lies 0.29 eV lower than the closed shell, and so takes its place. Our DFT code then ran HSE06 on both spins, each held at its own structure in r²SCAN. The higher spin's energy is VASP's for the closed shell plus our DFT code's difference, and its atoms' spins are our DFT code's, by Hirshfeld's partition. In HSE06 the triplet at +3 is 0.71 eV lower than the closed shell, and takes its place. No state with opposed spins and no net moment was sought.", "At a charge of 0, HSE06 leaves a force of 2.1 eV/Å, net of any in the perfect cell, on an atom, so that state might gain up to some tenths of an eV by relaxing.", "Where Ni has a partly filled d or f shell, its levels are less sure, since its structures and spins come from semilocal functionals, and a hybrid too can misplace such a shell. That near the valence-band top, and at so high a charge, (+3/+2) may not lie in the gap at all, given the error of the correction for the cell's size.", "In r²SCAN another spin lay about as low at a charge of +1, 0 and −1. The hybrid may not have been run with that spin, so such a charge may be more stable than it seems here.", "In the study in r²SCAN, the last hole at a charge of +3 and +2 is bound hardly more deeply, if at all, than one that traps itself in the perfect crystal, which gains 0.69 eV with its self-interaction avoided. So it may belong or pass to the host, and those charges may not be stable. In the study in r²SCAN, the last electron at a charge of −3 is bound hardly more deeply, if at all, than one that traps itself in the perfect crystal, which gains 0.57 eV with its self-interaction avoided. So it may belong or pass to the host, and that charge may not be stable. In such a compound of V, HSE06's gap may be too wide as well as too narrow, and the levels' depths err with it.", "At one or more charges, the potentials at the distant atoms, on which the correction for the supercell's size is aligned, disagree among themselves. So that correction is unusually uncertain there, and the values that it's likeliest to spoil aren't given."]}, "run_times": {"this_property": ["Our DFT code, r²SCAN single point (11 atoms, 60 k-points): 8 s on 4 vCPUs (AMD EPYC).", "Our DFT code, HSE06 single point with band energies (11 atoms, 36 k-points, bands at 4 k-points): 43 s on 16 vCPUs (AMD EPYC).", "Our DFT code, r²SCAN single point with band energies (11 atoms, 135 k-points, bands at 4 k-points): 10 s on 4 vCPUs (AMD EPYC).", "Our DFT code, r²SCAN DFPT Γ-point phonons, permittivity and Born charges with their ground state (11 atoms, 60 k-points, further k-points of its own for the field's response): 19 s on 16 vCPUs (AMD EPYC).", "pydefect, finite-size charge corrections, 54 runs: 2 to 5 s each on 4 vCPUs, summing to 2.4 min.", "Our DFT code, r²SCAN relaxation of a supercell's atoms, to compare its spins, 2 runs (66 atoms, 1 k-point): 1.9 min (5 steps) and 11 min (spin-polarised, 7 steps) on 4 vCPUs (Intel Xeon).", "Our DFT code, HSE06 single point of a supercell, to compare its spins, 2 runs (66 atoms, 1 k-point): 5.0 min and 16 min (spin-polarised) on 4 vCPUs (Intel Xeon).", "Its runs, timed or not, include those on the perfect crystal, and the semilocal search for the defect's structures."]}}